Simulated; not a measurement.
{"formula": "SbSe2", "space_group": "Cmcm", "property": "electric field gradients and quadrupole couplings", "method": {"name": "r²SCAN+rVV10", "program": "dft", "known_error": "In our tests on 74 crystals, 83 quadrupole couplings of various elements lay typically 10% from the measured ones, and within 25% four times in five, though small ones can be far off."}, "notes": ["The gradients are for atoms at rest. Vzz is the tensor's principal value of largest size. A coupling is the size of eQVzz/h, for the isotope's tabulated quadrupole moment Q (Stone, IAEA, INDC(NDS)-0833, 2021). A site's number counts its element's sites in the structure's order.", "Spin–orbit coupling is left out, which can move the gradients at and beside Sb. In our tests it moved some heavy elements' by next to nothing, and Bi's in Bi₂Se₃ by over half."], "caution": "Some of these results are doubtful; see the notes after them.", "structure": {"cell": {"a": 3.987, "b": 13.931, "c": 5.563}, "sites": [["Sb", "4c", 0, 0.1622, 0.25], ["Se", "4c", 0, 0.5179, 0.25], ["Se", "4c", 0, 0.8153, 0.25]], "relaxed_in": "r²SCAN+rVV10", "starting_structure": "a calculated one from the Alexandria database"}, "values": {"sites": {"Sb": {"Vzz_1e21_V_per_m2": -2.99, "asymmetry": 0.85, "Vzz_axis": "along c (towards a neighbouring Se)", "isotope": "121Sb", "quadrupole_coupling_size_MHz": 39.3, "highest_NQR_line_MHz": 10.7}, "Se1": {"Vzz_1e21_V_per_m2": 25.1, "asymmetry": 0.34}, "Se2": {"Vzz_1e21_V_per_m2": 22.0, "asymmetry": 0.41}}}, "ground_state": {"method": "r²SCAN+rVV10", "program": "dft", "energy_above_hull_meV_per_atom": 93, "magnetic_order": "none"}, "notes_on_the_results": {"notes": ["At Sb, a coarser mesh of k-points changes the gradient by 8%.", "By Löwdin's projections, Sb's p orbital along the axis of Vzz holds 0.84 electrons, and the two across it 0.83 each on average. These counts move charge from anions to cations, so they compare only between sites with like neighbours, and to about 0.03 electron. In our tests an imbalance of under 0.2 electron followed the gradient poorly.", "At Se1 and Se2, a coarser mesh of k-points may change the gradient by up to a quarter, or by 0.04 × 10²¹ V/m² where it is small.", "Where the asymmetry is near 1, Vzz's sign and axis say little.", "The remaining notes are on the crystal's structure and ground state.", "The crystal lies 93 meV per atom above another structure of this formula, one built by analogy with a form of BiSe₂, in space group C2/m, whose strongest bonds, judged by their lengths, form layers."]}, "run_times": {"this_property": ["r²SCAN+rVV10 single point with electric field gradients, 2 runs (6 atoms): 13 s (1,296 k-points) and 17 s (2,646 k-points) on 16 vCPUs (AMD EPYC).", "r²SCAN+rVV10 single point (6 atoms, 576 k-points): 19 s on 4 vCPUs (AMD EPYC).", "Together these used 9.3 vCPU-minutes."]}}